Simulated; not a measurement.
{"fragment": "N(CH3)3", "formula": "C3H9N", "face": "γ-TiAl(110)", "about": "Part of a network of reactions for the thermal atomic layer deposition of TiAl on itself. The slab was cut from the crystal at rev-vdW-DF2's lattice (a = 2.808, c = 4.064 Å), and is 8.4 Å thick, with its lowest 57% of atoms held and Al outermost. Its indices are those of the usual four-atom cell, whose a is √2 times that one. In rev-vdW-DF2 it had the lowest surface energy, by only 1 to 3%, of 8 endings of 5 low-index faces that aren't polar, each in its smallest cell, at chemical potentials midway between those of the film's equilibria with its two neighbouring solids. In rev-vdW-DF2's tests of this slab with Cl, CO and an adatom, a finer k-mesh than the energies' moved an energy of adsorption by up to 0.02 eV (1.3%), a wider cell (where the site was the same) by 0.02 eV (1.4%), and more held layers by 0.09 eV (6.0%), where the percentages are of those energies' mean size. The film is taken to be this form of the crystal, though it may grow in another, or be amorphous. The clean slab has no moment in rev-vdW-DF2, but r²SCAN+rVV10 has a magnetic state that is 5 meV an atom lower, which isn't used.", "method": "Plane-wave PAW DFT. rev-vdW-DF2 made the structures and vibrations, from starts that learned potentials proposed, and r²SCAN+rVV10, optB88-vdW and RPBE are single points on those structures. optB88-vdW is close kin to rev-vdW-DF2, so their agreement shows little, and RPBE has no dispersion, so it binds large fragments too weakly. A star marks what is adsorbed. Each fragment is alone in its cell on a clean face, where a film that grows is crowded and rough. Energies are electronic, with no zero-point energy unless they say so. The slab is Al48Ti36, with its lowest 48 atoms held, in a cell of 1.37 nm² by 25 Å, with a dipole correction. Its k-mesh is 2×2 shifted for structures and 3×3 for energies, which are extrapolated from a Gaussian smearing of 0.2 eV. Each energy had a search for lower electronic states. rev-vdW-DF2's also tested for a magnet, and the other methods have spin only where it found one. Free molecules and solids were relaxed in rev-vdW-DF2 too, in cells and meshes of their own, and each method has one cutoff for them and the slab. Atoms count as bonded within 1.22 times the sum of their covalent radii plus 0.1 Å, and hollows of different stacking aren't told apart. Wavenumbers are with the slab held still, so by the reduced mass the stretch of a bond to one of its atoms is too low, by up to about half where that atom is much the lighter.", "search": "The learned potential PET-MAD relaxed 112 starts, which were made by docking it at random sites. It then tried 64 changes to the lowest. Another learned potential relaxed 144 more starts. DFT relaxed 2 of the proposed structures.", "known_errors": ["Against 9 binding energies of H, O and small molecules on Ru, Rh and Ir, derived from measurements, the mean absolute error was 0.33 eV (29% of the mean size) in rev-vdW-DF2, 0.49 (43%) in r²SCAN+rVV10, 0.33 (29%) in optB88-vdW and 0.29 (25%) in RPBE. In rev-vdW-DF2, all of them were too strong. RPBE's error is mostly that of NH₃ and two alkanes, which it binds too weakly or not at all. In rev-vdW-DF2, 7 differences between them of over 0.2 eV (0.61 on average) were 25% off, and 100% had the right sign. So rev-vdW-DF2 missed our pass mark (0.2 eV and 25%, with differences under 50% off and 85% right in sign). Trends between faces are barely tested. No measured case had a halogen, a precursor or a large ligand, or was on Mo or a compound.", "A random 75 early fragments were searched again, about three times as hard and from another seed. In rev-vdW-DF2 that found a state over 0.1 eV lower (3% of a mean formation energy) in 6 of them, by at most 0.8 eV. The larger ones among them had had about 50 to 65 starts on PET-MAD, where later ones have 112."], "adsorption_energy_eV": {"reaction": "N(CH3)3(g) → N(CH3)3*", "rev-vdW-DF2": -1.06, "r²SCAN+rVV10": -1.15, "optB88-vdW": -1.12, "RPBE": -0.32, "range": "0.83 eV, 91% of their mean size (0.09 eV without RPBE)", "signs": "agree"}, "formation_energy_eV": {"reaction": "3 CH4(g) + NH3(g) → N(CH3)3* + 3 H2(g)", "rev-vdW-DF2": 1.56, "r²SCAN+rVV10": 1.81, "optB88-vdW": 1.49, "RPBE": 2.85, "range": "1.36 eV, 71% of their mean size (0.32 eV without RPBE)", "signs": "agree"}, "desorption": {"about": "Whole, by detailed balance with an ideal gas, assuming that every collision sticks with no barrier, on 15 sites a nm². It may react sooner. The adsorbate's atoms vibrate harmonically on a rigid slab, with imaginary modes and those under 50 cm⁻¹ raised to that, which understates the entropy of what is loosely bound.", "°C": [200, 300, 400], "rev-vdW-DF2_zero_point_change_on_adsorbing_eV": 0.07, "free_energy_of_adsorption_at_10_Pa_eV": {"rev-vdW-DF2": [0.22, 0.47, 0.72], "r²SCAN+rVV10": [0.13, 0.38, 0.62], "optB88-vdW": [0.16, 0.41, 0.66]}, "log10_rate_constant_per_s": {"rev-vdW-DF2": [6.4, 8.1, 9.3], "r²SCAN+rVV10": [5.4, 7.3, 8.6], "optB88-vdW": [5.8, 7.6, 8.9], "range": [1.0, 0.8, 0.7]}, "unbound_at_this_structure_or_too_weakly_bound_for_a_rate_in": ["RPBE"]}, "in_rev-vdW-DF2": {"bonded": "N to 1 Al", "bonds_to_the_slab_Å": {"N5–Al(s)": [2.2]}, "own_bonds_Å": {"C1–N5": 1.48, "N5–C6": 1.48, "N5–C10": 1.48}, "bader_charge_e": -0.12, "bader_charges_e": {"C1": 0.28, "N5": -1.11, "C6": 0.28, "C10": 0.29}, "work_function_eV": {"clean": 4.29, "with_it": 3.48}, "largest_move_of_a_slab_atom_Å": 0.21, "wavenumbers_cm-1": "39 61 79 149 193 212 252 299 319 413 419 470 798 982 985 1031 1076 1076 1199 1225 1228 1382 1387 1417 1419 1425 1426 1442 1447 1454 2906 2908 2914 2984 2992 2995 3020 3023 3025", "structure_Å": "C1 0.00 0.00 2.90; H2 0.24 -0.99 2.49; H3 0.00 -0.05 4.00; H4 0.76 0.71 2.56; N5 -1.33 0.43 2.40; C6 -1.64 1.77 2.95; H7 -2.60 2.12 2.56; H8 -1.67 1.74 4.05; H9 -0.85 2.48 2.64; C10 -2.36 -0.51 2.88; H11 -2.39 -0.52 3.99; H12 -2.14 -1.53 2.52; H13 -3.34 -0.21 2.49; Al(s) -1.29 0.46 0.21"}, "run_times": ["a search for a fragment's poses with the learned potential PET-MAD (97 atoms): 627 s on 16 vCPUs (Intel Xeon).", "relaxations with a learned potential, and not DFT (97 atoms): 14 s on one shared H100.", "rev-vdW-DF2 relaxation of a slab, 3 runs (84 to 97 atoms): 24 to 335 s each on 16 vCPUs (AMD EPYC, Intel Xeon).", "rev-vdW-DF2 single point on a slab, with a search for lower electronic states, 3 runs (84 to 97 atoms): 22 to 263 s each on 16 vCPUs (AMD EPYC).", "r²SCAN+rVV10 single point on a slab, with a search for lower electronic states, 2 runs (84 to 97 atoms): 85 to 164 s each on 16 vCPUs (AMD EPYC).", "optB88-vdW single point on a slab, with a search for lower electronic states, 2 runs (84 to 97 atoms): 35 to 179 s each on 16 vCPUs (AMD EPYC, Intel Xeon).", "RPBE single point on a slab, with a search for lower electronic states, 2 runs (84 to 97 atoms): 26 to 41 s each on 16 vCPUs (AMD EPYC).", "rev-vdW-DF2 force constants of an adsorbate by finite differences in the DFT code, 3 runs (97 atoms): 397 to 686 s each on 16 vCPUs (AMD EPYC, Intel Xeon)."]}